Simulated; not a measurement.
{"formula": "Pd2Hg5", "space_group": "P4/mbm", "property": "Bader charges", "method": {"name": "r²SCAN, with Bader's analysis of the density", "program": "our DFT code", "known_error": "In our tests on over 100 crystals, our DFT code's and VASP's mean charges of an element differed by 0.01 e in the median, and by about 0.3 e at most, in perchlorates, where our DFT code's match a calculation with all the electrons."}, "notes": ["A Bader charge is not an oxidation state: in a salt it's usually smaller, and in an alloy it also counts how the atoms share the space.", "Our own script averages the atoms' charges, and gives any maximum of the density on a bond between two like atoms of a non-metal or metalloid to those atoms.", "Electrons between the atoms, as in an electride, count as an atom's unless the density has a maximum there.", "The values leave out spin–orbit coupling."], "values": {"mean_charges_e": {"Pd": -0.09, "Hg": 0.04}, "mean_basin_volumes_Å3": {"Pd": 17.3, "Hg": 21.5}}, "structure": {"cell": {"a": 9.772, "c": 2.971}, "sites": [["Pd", "4g", 0.1801, 0.6801, 0], ["Hg", "2c", 0, 0.5, 0.5], ["Hg", "8j", 0.0641, 0.2041, 0.5]], "relaxed_in": "r²SCAN", "starting_structure": "a calculated one from the Materials Project"}, "ground_state": {"method": "r²SCAN", "program": "our DFT code", "energy_above_hull_meV_per_atom": 55, "magnetic_order": "none"}, "run_times": {"this_property": ["Our DFT code, r²SCAN single point with Bader charges (14 atoms, 324 k-points): 74 s on 4 vCPUs (Intel Xeon)."]}}